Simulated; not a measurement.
{"formula": "Ti3Ga7", "space_group": "C2/m", "property": "Bader charges", "method": {"name": "r²SCAN, with Bader's analysis of the density", "program": "our DFT code", "known_error": "In our tests on over 100 crystals, our DFT code's and VASP's mean charges of an element differed by 0.01 e in the median, and by about 0.3 e at most, in perchlorates, where our DFT code's match a calculation with all the electrons."}, "notes": ["Sites are numbered by element in the order of the structure's list, and are given only where an element's atoms differ by 0.05 e or more.", "A Bader charge is not an oxidation state: in a salt it's usually smaller, and in an alloy it also counts how the atoms share the space.", "Our own script averages the atoms' charges, and gives any maximum of the density on a bond between two like atoms of a non-metal or metalloid to those atoms.", "Electrons between the atoms, as in an electride, count as an atom's unless the density has a maximum there."], "values": {"mean_charges_e": {"Ti": 1.13, "Ga": -0.49}, "charges_of_unlike_sites_e": {"Ti1": 1.2, "Ti2": 1.1, "Ga1": -0.46, "Ga2": -0.5, "Ga3": -0.51, "Ga4": -0.46}, "mean_basin_volumes_Å3": {"Ti": 11.3, "Ga": 17.2}}, "structure": {"cell": {"a": 14.566, "b": 3.841, "c": 5.579, "beta": 99.11}, "sites": [["Ti", "2a", 0, 0, 0], ["Ti", "4i", 0.1865, 0, 0.5954], ["Ga", "2c", 0, 0, 0.5], ["Ga", "4i", 0.2092, 0, 0.1089], ["Ga", "4i", 0.3917, 0, 0.7101], ["Ga", "4i", 0.4056, 0, 0.2047]], "relaxed_in": "r²SCAN", "starting_structure": "a calculated one from the Alexandria database"}, "ground_state": {"method": "r²SCAN", "program": "our DFT code", "energy_above_hull_meV_per_atom": 16, "magnetic_order": "none"}, "run_times": {"this_property": ["Our DFT code, r²SCAN single point with Bader charges (10 atoms, 648 k-points): 17 s on 16 vCPUs (AMD EPYC)."]}}